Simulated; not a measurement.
{"formula": "CeCoIn5", "space_group": "P4/mmm", "property": "the elastic constants, and the bulk, shear and Young's moduli", "method": {"name": "small strains, starting from the crystal as relaxed in rVV10", "program": "VASP 6.6.1", "run_in": "rVV10", "as_run": ["VASP strained the relaxed crystal, in rVV10."], "in_general": "The cell is strained slightly along each independent direction, its atoms are relaxed, and the elastic constants are read from the stresses, in the ground state's own method and magnetic order. The moduli are Hill's means for a dense polycrystal at 0 K. They say how a perfect crystal gives at first, and nothing of when it yields or breaks. Our DFT code, VASP or ABINIT gives the forces and stresses, and our own scripts fit the constants to them. Outside our DFT code they also relax the atoms, and they correct VASP's stress for its cutoff."}, "notes": ["VASP strained the relaxed crystal, in rVV10."], "values": {"bulk_modulus_in_GPa": null, "shear_modulus_in_GPa": null, "Young's_modulus_in_GPa": null}, "structure": {"cell": {"a": 4.672, "c": 7.623}, "sites": [["Ce", "1a", 0, 0, 0], ["Co", "1b", 0, 0, 0.5], ["In", "1c", 0.5, 0.5, 0], ["In", "4i", 0, 0.5, 0.3085]], "relaxed_in": "rVV10", "starting_structure": "a measured one from the Crystallography Open Database"}, "notes_on_the_results": {"notes": ["Stiffness: no result. A strained cell's calculation didn't finish."]}, "run_times": {"this_calculation": ["The learned potential PET-OMat, finite-difference Hessian to precondition DFT's relaxation (7 atoms): 10 s on 4 vCPUs (AMD EPYC).", "VASP, rVV10 relaxation in a fixed cell for the elastic constants, unfinished (7 atoms, 2,025 k-points, spin-polarised): 6.0 h on 16 vCPUs (AMD EPYC).", "Together these used 96 vCPU-hours."]}}